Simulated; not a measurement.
{"formula": "Sc3In3ZrSe8", "space_group": "R-3m", "property": "point defect", "of": {"defect": "Se vacancy", "site": ["Se", "18h", 0.1662, 0.8338, 0.568]}, "method": {"name": "HSE06 supercell at one k-point, with the atoms held where r²SCAN+rVV10 left them after a search in PBEsol, and corrected for its size", "program": "VASP 6.6.1, with our DFT code for the band gap and the permittivities, our DFT code for the step to the valence-band top, and pydefect 0.10.1 for the correction", "known_error": "Seven anion vacancies' levels were 0.5 eV from measured ones on average; those tests had no host whose gap r²SCAN closes. Any check of this hybrid's levels against measurement, here or in the notes, used r²SCAN's step from the supercell's highest filled level to the valence-band top. None was repeated with the hybrid's own step, which is used here. That step is calculated in our DFT code, and is taken to be the same in VASP."}, "notes": ["Only the nearest neighbours are listed, so longer bonds may be left out."], "caution": "Some of these results are doubtful; see the notes after them.", "structure": {"cell": {"a": 7.719, "c": 22.773}, "sites": [["Sc", "9d", 0.5, 0, 0.5], ["In", "9e", 0.5, 0, 0], ["Zr", "3b", 0, 0, 0.5], ["Se", "6c", 0, 0, 0.2335], ["Se", "18h", 0.1662, 0.8338, 0.568]], "relaxed_in": "r²SCAN+rVV10", "starting_structure": "a calculated one from the Alexandria database"}, "values": {"host_band_gap_eV": 0.29, "stable_charges": [0], "further_charges_may_be_stable": true, "transition_levels": []}, "ground_state": {"method": "r²SCAN+rVV10", "program": "our DFT code", "energy_above_hull_meV_per_atom": 26, "magnetic_order": "none"}, "notes_on_the_results": {"notes": ["Charges from +2 to 0 were calculated, in a supercell of 60 atoms whose images lie 11.7 Å apart. There, at one mean-value k-point, away from Γ, VASP relaxed eight defect structures with PBEsol, and then, with r²SCAN+rVV10, the best at each charge that the defect held. A relaxation stops, often at its first step in the second functional, once it is predicted to gain under 4 meV more in the first or 8 meV in the second, and that gain is counted. One that runs out of steps may have up to 50 meV left. The size correction (after Kumagai and Oba) uses a static permittivity of 26 to 39 by axis, from our DFT code's perturbation theory with r²SCAN. That functional gives this crystal next to no gap, so the permittivity is a rough one, from a coarse k-mesh that avoids the points of high symmetry, and with the response to a field in HSE06. Of two sites it is on the one that is lowest at a charge of +2, by 0.07 eV in PBEsol. Its other charges were started only there, and on another site its levels may differ.", "VASP then ran HSE06 on three of the defect's structures and on the perfect cell, with the atoms held. Those are the states that were stable in r²SCAN or might become so, and the hybrid hasn't tested any other charge. The valence-band top is the perfect cell's highest level, moved by HSE06's own step from its k-point to the true top, and the gap of 0.3 eV is HSE06's by our DFT code. The step from the perfect cell's highest filled level to the valence-band top is 0.70 eV, by two HSE06 runs in our DFT code on r²SCAN+rVV10's structures: the perfect supercell at its one k-point, and the crystal's own cell on a k-mesh. Having only one k-point shifts that level, usually downwards through the exact exchange, and counting the step from it cancels that error.", "The defect is neutral at every Fermi level, with no level found in the gap. No positive state was found to be stable in the gap (though the crossing (+1/0) lies only 0.01 eV inside the valence band). No negative state was found to be stable in the gap.", "Counting from the valence-band top, the study from r²SCAN+rVV10's energies, in the same gap, has no level in the gap.", "At a charge of 0, one In atom nearby moves 1.8 Å towards the site, and then has 2 Se at 2.95 to 2.98 Å, 1 In at 3.06 Å, 1 Sc at 3.27 Å and 1 Zr at 3.27 Å.", "No run was made at a negative charge, since the search stops where PBEsol shows no level of the defect's own for more electrons, so such a state isn't ruled out.", "The remaining notes are on the crystal's structure and ground state.", "The ground state's bands, in r²SCAN+rVV10, touch or overlap only slightly, and that functional can close a real gap."]}, "run_times": {"this_property": ["Our DFT code, r²SCAN single point, 2 runs (15 atoms): 10 s (25 k-points) and 17 s (100 k-points) on 4 vCPUs (AMD EPYC).", "Our DFT code, r²SCAN single point (15 atoms, 245 k-points): 9 s on 16 vCPUs (AMD EPYC).", "Our DFT code, r²SCAN single point with band energies, 2 runs (15 atoms, 4×4×4 k-mesh): 11 s (bands at 51 k-points) and 30 s (bands at 249 k-points) on 16 vCPUs (AMD EPYC).", "Our DFT code, r²SCAN single point with band energies, 2 runs (15 atoms, 4×4×4 k-mesh): 16 s (bands at 7 k-points) and 23 s (bands at 17 k-points) on 4 vCPUs (AMD EPYC).", "Our DFT code, HSE06 single point with band energies, 2 runs (15 atoms, 50 k-points): 2.0 min (bands at 1 k-point) and 4.1 min (bands at 3 k-points) on 16 vCPUs.", "Our DFT code, r²SCAN single point with band energies (15 atoms, 4×4×4 k-mesh, bands at 4 k-points): 20 s on 4 vCPUs (Intel Xeon).", "Our DFT code, r²SCAN DFPT permittivity and Born charges with their ground state (15 atoms, 25 k-points): 6.4 min on 16 vCPUs (Intel Xeon).", "Our DFT code, HSE06 DFPT permittivity and Born charges with their ground state (15 atoms, 25 k-points): 63 min on 32 vCPUs (Intel Xeon).", "Our DFT code, r²SCAN DFPT Γ-point phonons with their ground state (15 atoms, 25 k-points): 32 min on 16 vCPUs (Intel Xeon).", "pydefect, finite-size charge corrections, 10 runs: 1 to 3 s each on 4 vCPUs (AMD EPYC), summing to 25 s.", "Our DFT code, HSE06 single point of the perfect supercell for the step to the valence-band top (60 atoms, 1 k-point): 61 s on 16 vCPUs (Intel Xeon).", "Our DFT code, HSE06 single point with band edges for the step to the valence-band top (15 atoms, 64 k-points): 62 s on 16 vCPUs (Intel Xeon).", "Its runs, timed or not, include those on the perfect crystal, and the semilocal search for the defect's structures."]}}